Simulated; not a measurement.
{"formula": "Sc12MgIn3", "space_group": "P4/mmm", "property": "Bader charges", "method": {"name": "r²SCAN, with Bader's analysis of an all-electron density by linearised augmented plane waves (LAPW), on the structure that was relaxed by PAW", "program": "The DFT code, after a first analysis in the DFT code", "known_error": "LAPW is used since a first analysis by PAW showed a very flat density between the atoms. There a small change of the density can create, remove or multiply the electrons outside the atoms, and the DFT code warns that even a small error or strain can change an atom's charge by over 1 e. We give no figure for LAPW's own error, and these values are for one functional, one volume and one k-mesh, and for its default basis. A larger basis can still change or remove a faint maximum."}, "notes": ["Sites are numbered by element in the order of the structure's list, and are given only where an element's atoms differ by 0.05 e or more.", "A Bader charge is not an oxidation state: in a salt it's usually smaller, and in an alloy it also counts how the atoms share the space.", "Our own script averages the atoms' charges, and gives any maximum of the density on a bond between two like atoms of a non-metal or metalloid to those atoms.", "Electrons between the atoms, as in an electride, count as an atom's unless the density has a maximum there.", "The remaining notes are on the crystal's structure and ground state.", "r²SCAN can give a metal moments that are too large, or that the real one lacks, and can choose the wrong order."], "caution": "The crystal's structure or ground state is in some doubt; see the notes after the results.", "structure": {"cell": {"a": 4.533, "c": 18.274}, "sites": [["Sc", "1a", 0, 0, 0], ["Sc", "1b", 0, 0, 0.5], ["Sc", "2g", 0, 0, 0.2532], ["Sc", "4i", 0, 0.5, 0.1293], ["Sc", "4i", 0, 0.5, 0.3765], ["Mg", "1c", 0.5, 0.5, 0], ["In", "1d", 0.5, 0.5, 0.5], ["In", "2h", 0.5, 0.5, 0.2524]], "relaxed_in": "r²SCAN", "starting_structure": "a calculated one from the Alexandria database"}, "values": {"mean_charges_e": {"Sc": 0.73, "Mg": -0.76, "In": -2.45}, "charges_of_unlike_sites_e": {"Sc1": 0.63, "Sc2": 0.91, "Sc3": 0.48, "Sc4": 0.64, "Sc5": 0.92}, "mean_basin_volumes_Å3": {"Sc": 18.5, "Mg": 27.3, "In": 40.7}, "electrons_outside_the_atoms_per_formula_unit": 0.6}, "ground_state": {"method": "r²SCAN", "program": "dft", "energy_above_hull_meV_per_atom": 29, "magnetic_order": "ferromagnetic", "kind_of_order_is_decided_in_this_method": false}, "notes_on_the_results": {"notes": ["The density has maxima away from the nuclei, whose 0.60 electrons per formula unit belong to no atom.", "Those maxima are faint: on the way to a nearby nucleus the density falls by at most 0.17%. The charges of a formula unit's atoms add up to the electrons outside the atoms, and so depend on them too.", "Without the faint maxima, the charge of one of Sc's sites would be about 0.10 e lower, by a rough estimate that shares each maximum equally among its nearest atoms.", "No other run in this record confirms LAPW's figures.", "The LAPW run was spin-polarised, and its cell of 16 atoms ended with an absolute magnetisation of 8.13 μB, for the first analysis's 8.10.", "The remaining notes are on the crystal's structure and ground state.", "The magnetic order is undecided, since the lowest states are too close to rank with confidence."]}, "run_times": {"this_property": ["r²SCAN single point with Bader charges (16 atoms, 576 k-points, spin-polarised): 90 s on 16 vCPUs (AMD EPYC).", "r²SCAN all-electron LAPW single point with Bader charges (16 atoms, 576 k-points, spin-polarised): 17 min on 4 vCPUs (Intel Xeon).", "Together these used 92 vCPU-minutes."]}}